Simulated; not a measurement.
{"formula": "Ba2(CN2)F2", "space_group": "P-3m1", "property": "relaxed structure and formation energy", "method": {"name": "r²SCAN", "program": "dft", "known_error": "On compounds other than oxides and halides in our tests, it missed measured formation enthalpies by 0.06 eV per atom and volumes by 1.6% on average. Its competing phases and elements may have used one too. Put on one zero, their energies agreed within 0.13 meV per atom in nine of ten, but about one magnetic run in fifty ended in another state."}, "notes": ["A learned potential took the relaxation's first steps, and DFT finished it. No distortion of lower symmetry was looked for, except any that an order of spins or orbitals brings, so the crystal may be unstable against one.", "The hull is built from a list of measured and predicted phases of these elements, in the same method. Most of those were relaxed by a learned potential and then loosely by DFT, which in a few left the potential's cell as it was.", "The formation energy is relative to bcc Ba, graphite, N₂ molecules and F₂ molecules.", "Our list of phases has no other structure of this formula, so none was compared.", "The gap in r²SCAN is typically 20 to 30% too narrow, by our tests."], "caution": "Some of these results are doubtful; see the notes after them.", "structure": {"cell": {"a": 4.349, "c": 8.614}, "sites": [["Ba", "2d", "1/3", "2/3", 0.2908], ["C", "1a", 0, 0, 0], ["N", "2c", 0, 0, 0.143], ["F", "2d", "1/3", "2/3", 0.5984]], "relaxed_in": "r²SCAN", "before_relaxation": {"source": "a calculated one, made by putting other elements into a structure from the Materials Project or the Crystallography Open Database and relaxing it with the learned potential PET-OMat", "space_group": "P-3m1", "cell": {"a": 4.409, "c": 8.672}, "sites": [["Ba", "2d", "1/3", "2/3", 0.2898], ["C", "1a", 0, 0, 0], ["N", "2c", 0, 0, 0.1431], ["F", "2d", "1/3", "2/3", 0.5989]]}}, "values": {"formation_energy_eV_per_atom": -2.324, "energy_above_hull_meV_per_atom": 6, "cohesive_energy_eV_per_atom": 5.61, "band_gap_eV": 3.83, "gap_is_direct": false, "least_direct_gap_eV": 3.94, "density_g_per_cm3": 4.15, "volume_Å3_per_atom": 20.15, "magnetic_order": "none", "dimensions_of_bonding": 3, "is_polar": false, "nearest_neighbours_Å": {"C–N": 1.23, "Ba–F": 2.65}, "neighbours": {"Ba": "4 F (1 at 2.65 and 3 at 2.69 Å) and 3 N at 2.81 Å", "C": "2 N at 1.23 Å (180° apart)", "N": "1 C at 1.23 Å and 3 Ba at 2.81 Å", "F": "4 Ba (1 at 2.65 and 3 at 2.69 Å)"}, "lowest_mixture_of_other_formulas": [{"formula": "BaCN2", "space_group": "I4/mcm", "share_of_atoms": 0.571, "formation_energy_eV_per_atom": -0.941, "structure_is_from": "our own calculations"}, {"formula": "BaF2", "space_group": "Fm-3m", "share_of_atoms": 0.429, "formation_energy_eV_per_atom": -4.183, "structure_is_from": "the Materials Project"}], "energy_above_that_mixture_meV_per_atom": 6}, "notes_on_the_results": {"notes": ["In a separate calculation of its elastic constants at 0 K, a strain lowered the structure's energy, so it came out mechanically unstable. These values are for it undistorted.", "No moments survive from a start with parallel spins.", "The band gap is indirect, from L to Γ. The least direct gap lies at Γ."]}, "run_times": {"relaxation_and_ground_state": ["r²SCAN single point, 2 runs (7 atoms): 7 s (375 k-points) and 8 s (81 k-points, spin-polarised) on 4 vCPUs (AMD EPYC).", "r²SCAN relaxation (7 atoms, 81 k-points, 5 steps): 5 s on 4 vCPUs (AMD EPYC).", "r²SCAN single point with band energies, 2 runs (7 atoms, 81 k-points): 7 s (bands at 21 k-points) and 10 s (bands at 69 k-points) on 4 vCPUs (AMD EPYC).", "Together these used 2.5 vCPU-minutes."]}}